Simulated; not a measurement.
{"formula": "TiNbRhAu", "space_group": "P4mm", "property": "orbital make-up of the electronic states", "method": {"name": "r²SCAN, with Löwdin's projections of the states", "program": "our DFT code", "known_error": "In our tests on 61 crystals, our DFT code and VASP agreed within 0.05 eV on a centre and 1 point on a share nine times in ten, but another choice of orbitals often changes a share by 10 to 60% of itself, and typically moves a centre by 0.1 eV, or by 0.3 for an early metal's d and 0.7 for a metal's p."}, "notes": ["Our DFT code projects the states on free atoms' orbitals, made orthogonal by Löwdin's method, and our own script averages over energy, so counts and shares are approximate.", "A shell's centre is the mean energy of the middle 80% of its filled states, over all its element's atoms, and its marks are the means around their 10% and 90% points. Its count includes its share of the bonds, so a formally empty shell has one too.", "Energies are from the Fermi level, and states are counted down to −12 eV, or −17 for Ti 3d and Nb 4d. A shell may have gaps between its marks, so its centre is a mean and needn't be a level. Weight in a distant band can pull a mark far out, and the centre too.", "Densities of states are of both spins, and are converged to about 5%, except beside narrow peaks and in dips. Those at the Fermi level are averaged over about 0.1 eV, so beside a steep edge they take in its tail.", "The rest of the states lies in shells that aren't named, such as most elements' outer s, or in no orbital, as between the atoms. Most metals' empty p shells aren't projected on, so their neighbours' counts and shares take in part of that weight.", "These states are calculated without spin–orbit coupling, which would split Au 5d."], "caution": "The crystal's structure or ground state is in some doubt; see the notes after the results.", "structure": {"cell": {"a": 2.865, "c": 7.861}, "sites": [["Ti", "1a", 0, 0, 0], ["Nb", "1a", 0, 0, 0.4643], ["Rh", "1b", 0.5, 0.5, 0.2207], ["Au", "1b", 0.5, 0.5, 0.7373]], "relaxed_in": "r²SCAN", "starting_structure": "a calculated one from the Alexandria database"}, "values": {"filled_shells": {"Ti 3d": {"electrons_per_atom": 2.9, "centre_eV": -1.96, "lower_mark_eV": -5.0, "upper_mark_eV": -0.2}, "Nb 4d": {"electrons_per_atom": 4.2, "centre_eV": -2.29, "lower_mark_eV": -5.5, "upper_mark_eV": -0.4}, "Rh 4d": {"electrons_per_atom": 8.2, "centre_eV": -3.22, "lower_mark_eV": -4.6, "upper_mark_eV": -1.5}, "Au 5d": {"electrons_per_atom": 9.6, "centre_eV": -5.37, "lower_mark_eV": -6.6, "upper_mark_eV": -3.5}}, "states_at_the_fermi_level_per_eV_per_atom": 1.02, "mean_states_per_eV_per_atom_in_ranges_from_the_fermi_level": {"−1.5 to 0 eV": 0.84, "−0.3 to 0 eV": 0.93, "0 to 0.3 eV": 0.93, "0 to 1.5 eV": 0.9}, "shares_at_the_fermi_level_percent": {"Ti 3d": 36, "Nb 4d": 32, "Rh 4d": 12, "Au 5d": 4, "the rest": 15}, "states_at_the_fermi_level_per_eV_per_atom_of_its_element": {"Ti 3d": 1.48, "Nb 4d": 1.31, "Rh 4d": 0.5, "Au 5d": 0.16}}, "ground_state": {"method": "r²SCAN", "program": "our DFT code", "energy_above_hull_meV_per_atom": 92, "magnetic_order": "ferromagnetic", "kind_of_order_is_decided_in_this_method": false}, "notes_on_the_results": {"notes": ["Within 1.5 eV of the Fermi level the density of states, per eV and atom and averaged over about 0.1 eV, is highest (1.06) at +0.85 eV. Within 1.5 eV of the Fermi level it is lowest (0.68) at −0.45 eV.", "The remaining notes are on the crystal's structure and ground state.", "The magnetic order is undecided, since the lowest states are too close to rank with confidence. DFT often gives a metal weak moments that the real one lacks, so this one's may not be real."]}, "run_times": {"this_property": ["Our DFT code, r²SCAN single point with density of states (4 atoms, 720 k-points, 4,761-point k-mesh for the density of states, spin-polarised): 3.0 min on 4 vCPUs (Intel Xeon)."]}}